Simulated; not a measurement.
{"formula": "Cs4RbKBi2", "space_group": "P-6m2", "property": "refractive index and optical absorption", "method": {"name": "r²SCAN+rVV10 by independent particles, moved to HSE06's gap, without excitons, local fields, phonons or spin–orbit coupling", "program": "dft", "known_error": "In our test on PbTe, whose gap spin–orbit coupling nearly closes, this method falsely made it a solar cell of 28% efficiency."}, "notes": ["If p, d or f levels of Bi form a band edge, spin–orbit coupling mixes them, which can brighten a weak or forbidden transition, though not one that parity forbids, and can shrink the spread between polarisations.", "The remaining notes are on the crystal's structure and ground state.", "Without spin–orbit coupling, the gap in r²SCAN+rVV10 of a compound of Pb, Bi or Po can be far wider than the real one, as it is in PbTe and Bi₂Te₃.", "With spin–orbit coupling a gap in r²SCAN+rVV10 is usually too narrow, so it needn't be nearer the real one than the gap without."], "caution": "Some of these results are doubtful; see the notes after them.", "structure": {"cell": {"a": 6.382, "c": 11.976}, "sites": [["Cs", "2g", 0, 0, 0.3342], ["Cs", "2h", "1/3", "2/3", 0.1656], ["Rb", "1e", "2/3", "1/3", 0], ["K", "1f", "2/3", "1/3", 0.5], ["Bi", "1a", 0, 0, 0], ["Bi", "1d", "1/3", "2/3", 0.5]], "relaxed_in": "r²SCAN+rVV10", "starting_structure": "a calculated one from the Open Quantum Materials Database"}, "values": {"refractive_index_at_long_wavelengths": 2.74, "electronic_permittivity": 7.5, "refractive_index_at_589_nm": 1.84, "refractive_index_at_589_nm_by_polarisation": {"across c": 1.42, "along c": 2.48}, "birefringence_at_long_wavelengths": 0.103, "birefringence_at_589_nm": 1.06, "abbe_number": null, "onset_of_direct_absorption_at_1_per_μm_eV": 0.79, "onset_above_band_gap_eV": 0.39, "onset_of_direct_absorption_at_10_per_μm_eV": 1.53, "direct_absorption_at_589_nm_per_μm": 17, "efficiency_of_an_ideal_solar_cell_0.5_μm_thick_by_direct_absorption_percent": 7.9}, "ground_state": {"method": "r²SCAN+rVV10", "program": "dft", "energy_above_hull_meV_per_atom": 15, "magnetic_order": "none"}, "notes_on_the_results": {"notes": ["Spin–orbit coupling takes much of HSE06's gap, so this spectrum, which lacks it, may be far from the real one.", "Every transition is moved up by 0.18 eV, which makes the least direct gap 0.60 eV, as in HSE06. The band gap in HSE06 is 0.40 eV, and without phonons nothing is absorbed between the two.", "The transition across r²SCAN+rVV10's least direct gap, at Γ, is forbidden or nearly so: its Kane energy 2|p|²/m is under 0.01 eV. The first transition at that point whose mean Kane energy is 1 eV or more lies 0.07 eV higher.", "Some polarisation reaches 1 per μm at 0.68 eV, and at 0.92 eV all of them do, a spread of 0.24 eV. By axis, it is first reached at 0.92 eV across c and 0.68 eV along c.", "Up to 8 eV, the mean ε₂, smoothed by 0.1 eV, has peaks of 9.1 at 1.9 eV, 8.3 at 2.9 eV, 8.8 at 3.4 eV and 2.6 at 5.6 eV.", "Light of 589 nm lies above the direct gap, so the index there is the real part of a complex one, which we haven't tested and which can change fast with the wavelength. The mean index doesn't rise from 656 nm to 486, where it is 3.09 and 2.50, so it has no Abbe number.", "Sunlight (AM1.5G) offers 67.0 mA/cm² above the band gap of 0.40 eV, of which a film 500 nm thick on a mirror, with no reflection at its front, absorbs 56.7 by direct transitions. With only the radiative loss of a perfect absorber with that gap, a film's efficiency would be 7.9%.", "Spin–orbit coupling, which is left out, narrows the least direct gap by 0.49 eV, and may move the onsets by as much. A solar cell's efficiency could be far from this one.", "Spin–orbit coupling may invert these bands, which would make this spectrum's edge false.", "The onsets share the error of HSE06's gap. In our tests on 27 semiconductors to which it gave under 1 eV, HSE06 missed the measured gap by 0.2 eV on average.", "The remaining notes are on the crystal's structure and ground state.", "Spin–orbit coupling takes the ground state's density of states at the Fermi level from 0.00 to 0.22 per eV per atom."]}, "run_times": {"this_property": ["HSE06 single point with band energies, 2 runs (8 atoms, 75 k-points): 45 s (bands at 5 k-points) and 50 s (bands at 3 k-points) on 16 vCPUs (Intel Xeon).", "r²SCAN+rVV10 single point with independent-particle optics (8 atoms, 108 k-points, 110 bands, k·p interpolation between the k-points): 41 s on 4 vCPUs (AMD EPYC).", "r²SCAN+rVV10 single point with independent-particle optics (8 atoms, 108 k-points, 1 k-point for the optics, 13 empty bands): 22 s on 4 vCPUs (AMD EPYC).", "Together these used 30 vCPU-minutes."]}}